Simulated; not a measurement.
{"formula": "Ag2ZnSiTe4", "space_group": "I-4", "property": "point defect", "of": {"defect": "F on Te's site"}, "method": {"name": "r²SCAN+rVV10 supercell at one k-point, searched from several starting structures in PBEsol, corrected for its size, and set against HSE06's band edges", "program": "VASP 6.6.1, with our DFT code for the band edges and the permittivity, and pydefect 0.10.1 for the correction", "known_error": "Twenty donors' levels were 0.15 eV from measured ones on average, but the seven deeper than 0.1 eV were 0.4 off and the worst 1.4; formation energies were 0.5 eV off for Schottky and Frenkel pairs, nearly all in halides, and a like calculation of neutral oxygen vacancies was 0.8 eV off."}, "notes": ["Charges from +1 to −1 were calculated, in a supercell of 48 atoms whose images lie 11.6 Å apart. There, at one mean-value k-point, away from Γ, VASP relaxed nine defect structures with PBEsol, and then, with r²SCAN+rVV10, the best at each charge that the defect held. A relaxation stops, often at its first step in the second functional, once it is predicted to gain under 4 meV more in the first or 8 meV in the second, and that gain is counted. One that runs out of steps may have up to 50 meV left. The size correction (after Kumagai and Oba) uses a static permittivity of 11.1 to 11.2 by axis.", "F₂ is taken as no richer than at 1000 K and 1 bar, and all else is at 0 K.", "Only the nearest neighbours are listed, so longer bonds may be left out.", "The remaining notes are on the crystal's structure and ground state.", "r²SCAN+rVV10 puts Cu's and Ag's filled d levels too high, so such a compound's gap is typically 0.6 to 1.1 eV too narrow, and can close.", "With spin–orbit coupling a gap in r²SCAN+rVV10 is usually too narrow, so it needn't be nearer the real one than the gap without."], "values": {"host_band_gap_eV": 1.56, "stable_charges": [1, -1], "transition_levels": [{"charges": "+1/-1", "above_valence_band_eV": 1.02, "below_conduction_band_eV": 0.54}], "formation_energy_with_fermi_level_at_valence_band_top_eV": {"+1": 1.28, "-1": 3.32}, "formation_energy_with_fermi_level_in_mid_gap_eV": 2.06, "growth_for_these_energies": {"favours_the_defect": "most", "chemical_potentials_from_elements_at_0_K_eV": {"F": -4.2, "Te": -0.01}, "in_equilibrium_with": ["solid Si₂Te₃ from our own calculations", "solid ZnTe from the Materials Project", "solid Ag₈SiTe₆ from Alexandria", "solid SiF₄ from the Materials Project"]}}, "structure": {"cell": {"a": 6.303, "c": 11.82}, "sites": [["Ag", "2a", 0, 0, 0], ["Ag", "2c", 0, 0.5, 0.25], ["Zn", "2b", 0, 0, 0.5], ["Si", "2d", 0, 0.5, 0.75], ["Te", "8g", 0.2242, 0.2593, 0.627]], "relaxed_in": "r²SCAN+rVV10", "starting_structure": "a calculated one, made by putting other elements into a structure from the Materials Project or the Crystallography Open Database and relaxing it with the learned potential PET-OMat"}, "ground_state": {"method": "r²SCAN+rVV10", "program": "our DFT code", "energy_above_hull_meV_per_atom": 0, "magnetic_order": "none"}, "notes_on_the_results": {"notes": ["Aligned by the mean electrostatic potential, HSE06's valence-band top lies 0.28 eV below r²SCAN+rVV10's, and its conduction-band bottom 0.19 eV above r²SCAN+rVV10's, whose gap is 1.09 eV with the supercell's settings. These values leave out spin–orbit coupling, which narrows the ground state's gap by 0.18 eV. Unless it is said below, a deep level stays put while those edges move, so its depth changes by that edge's shift.", "The level (+1/−1) takes more than one electron at once (negative U), and there the charge 0 lies 0.52 eV higher by a hydrogen-like estimate.", "At a charge of +1, it has 1 Si at 1.62 Å, where Te had 1 Si at 2.53 Å, 1 Zn at 2.63 Å and 2 Ag at 2.75 to 2.79 Å, and lies 1.0 Å off the site. At a charge of −1, it has 1 Zn at 1.92 Å and 2 Ag at 2.43 to 2.51 Å, where Te had 1 Si at 2.53 Å, 1 Zn at 2.63 Å and 2 Ag at 2.75 to 2.79 Å, and lies 1.1 Å off the site, and one Ag atom has moved 1.3 Å towards the defect's site."]}, "run_times": {"this_property": ["Our DFT code, r²SCAN single point, 2 runs (8 atoms): 7 s (36 k-points) and 16 s (200 k-points) on 4 vCPUs (Intel Xeon).", "Our DFT code, r²SCAN single point with band energies, 3 runs (8 atoms): from 10 s (75 k-points, bands at 4 k-points) to 23 s (36 k-points, bands at 62 k-points) on 4 vCPUs (Intel Xeon), summing to 44 s.", "Our DFT code, HSE06 single point with band energies (8 atoms, 75 k-points, bands at 4 k-points): 75 s on 16 vCPUs (Intel Xeon).", "Our DFT code, r²SCAN DFPT Γ-point phonons, permittivity and Born charges with their ground state (8 atoms, 5×5×5 k-mesh, 6×6×6 k-mesh for the field's response in a reduced basis): 12 min on 16 vCPUs (Intel Xeon).", "pydefect, finite-size charge corrections, 9 runs: 2 s each on 4 vCPUs (Intel Xeon), summing to 18 s.", "Its runs, timed or not, include those on the perfect crystal, and any on an element, but not those behind its hull of competing phases."]}}